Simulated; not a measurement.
{"formula": "CaV2O6", "space_group": "P-31m", "property": "phonon spectrum", "method": {"name": "harmonic phonons by finite displacements in r²SCAN", "program": "Our DFT code for the forces and phonopy 4.13 for the interpolation, with our own scripts for the force constants and sums", "known_error": "In our tests of r²SCAN, 11 of 136 crystals with a measured structure had an imaginary mode, and in 7 crystals whose lowest mode was at 20i to 73i cm⁻¹, VASP's lay within 9 cm⁻¹ of it."}, "notes": ["The force constants are from frozen waves at 8 distinct wavevectors, on a superlattice that is at least 14 Å across.", "The LO–TO splitting is from Born charges and ε∞ found by perturbation theory in our DFT code with r²SCAN.", "The optical frequencies at Γ are without the shift of the longitudinal modes.", "The zone's boundary is listed only where a wave doubles the cell.", "The dispersion's lines are in the reciprocal axes of the conventional cell, and run from Γ up to the wave that doubles the primitive cell. A point with * is interpolated, which is least sure for the lowest branches, and can make a real mode imaginary. At ζ = 0 the longitudinal modes have their shift for that direction.", "A negative frequency is an imaginary one.", "The remaining notes are on the crystal's structure and ground state.", "In our tests on thirteen oxides of pentavalent V, the gap in r²SCAN was from 13% narrower than the measured one to 30% wider, and more often wider."], "caution": "Some of these results are doubtful; see the notes after them.", "values": {"has_imaginary_modes": true, "most_imaginary_frequency_cm-1": -318, "most_imaginary_at": "Γ", "highest_frequency_cm-1": 753, "optical_frequencies_at_gamma_cm-1": [-318, -194, -194, 180, 191, 191, 208, 208, 281, 297, 338, 338, 402, 402, 483, 497, 497, 502, 502, 612, 671, 671, 723, 737], "highest_longitudinal_frequency_at_gamma_cm-1": 750, "frequencies_at_zone_boundary_cm-1": {"A": [-318, -188, -188, 86, 86, 130, 152, 152, 185, 185, 247, 277, 291, 344, 344, 418, 418, 487, 496, 496, 511, 511, 658, 658, 725, 731, 736], "M": [-282, -196, 75, 77, 134, 162, 177, 221, 227, 259, 267, 274, 309, 352, 370, 373, 439, 453, 507, 540, 550, 563, 658, 680, 711, 730, 751], "L": [-282, -180, 46, 97, 164, 164, 184, 188, 214, 230, 261, 277, 316, 366, 367, 393, 439, 450, 509, 522, 581, 602, 620, 665, 694, 723, 736]}, "dispersion_cm-1": {"(ζ, 0, 0)": {"ζ = 0": [-318, -194, 0, 0, 0, 180, 190, 191, 208, 208, 281, 297, 338, 338, 364, 402, 483, 497, 497, 499, 502, 612, 671, 671, 723, 737, 750], "ζ = 1/4*": [-302, -150, 60, 86, 126, 143, 156, 185, 227, 227, 266, 282, 330, 355, 368, 373, 470, 472, 504, 521, 526, 595, 664, 676, 717, 731, 753], "ζ = 1/2": [-282, -196, 75, 77, 134, 162, 177, 221, 227, 259, 267, 274, 309, 352, 370, 373, 439, 453, 507, 540, 550, 563, 658, 680, 711, 730, 751]}, "(ζ, ζ, 0)": {"ζ = 0": [-318, -194, 0, 0, 0, 180, 190, 191, 208, 208, 281, 297, 338, 338, 364, 402, 483, 497, 497, 499, 502, 612, 671, 671, 723, 737, 750], "ζ = 1/3*": [-240, -92, -92, 106, 106, 178, 178, 205, 216, 267, 267, 287, 287, 290, 352, 400, 447, 472, 472, 547, 547, 561, 672, 672, 720, 741, 741], "ζ = 1/2": [-282, -196, 75, 77, 134, 162, 177, 221, 227, 259, 267, 274, 309, 352, 370, 373, 439, 453, 507, 540, 550, 563, 658, 680, 711, 730, 751]}, "(0, 0, ζ)": {"ζ = 0": [-318, -194, -194, 0, 0, 0, 191, 191, 208, 208, 219, 281, 332, 338, 338, 402, 402, 483, 497, 497, 502, 502, 671, 671, 723, 733, 737], "ζ = 1/4*": [-318, -178, -178, 80, 80, 98, 180, 180, 194, 194, 230, 273, 321, 339, 339, 411, 411, 485, 487, 487, 508, 508, 664, 664, 720, 735, 737], "ζ = 1/2": [-318, -188, -188, 86, 86, 130, 152, 152, 185, 185, 247, 277, 291, 344, 344, 418, 418, 487, 496, 496, 511, 511, 658, 658, 725, 731, 736]}}, "density_of_states": {"bin_width_cm-1": 40, "percent_of_modes": [0, 2, 5, 6, 7, 8, 8, 3, 6, 6, 1, 6, 6, 6, 3, 1, 7, 3, 8], "percent_imaginary": 8.1}, "mean_frequency_cm-1": null, "zero_point_energy_meV_per_atom": null, "vibrational_entropy_J_per_K_mol_atoms": null, "isochoric_heat_capacity_J_per_K_mol_atoms": null}, "measured": ["Measured on CaV2O6 (C2/m): highest zone-centre phonon 958 cm⁻¹ (powder, Raman spectroscopy)."], "structure": {"cell": {"a": 4.924, "c": 5.025}, "sites": [["Ca", "1a", 0, 0, 0], ["V", "2d", "1/3", "2/3", 0.5], ["O", "6k", 0.3786, 0, 0.2923]], "relaxed_in": "r²SCAN", "starting_structure": "a calculated one from the Open Quantum Materials Database"}, "ground_state": {"method": "r²SCAN", "program": "our DFT code", "energy_above_hull_meV_per_atom": 88, "magnetic_order": "none"}, "notes_on_the_results": {"notes": ["There are imaginary modes at 8 of the 8 wavevectors that were calculated. The lowest calculated mode is 318i cm⁻¹ at Γ. It has 98% of its kinetic energy on V, and moves the atoms mostly along c. V moves furthest. So the crystal would distort at 0 K.", "The sums over the modes don't count as values, since they need every mode to be real. With every imaginary mode, which is 8.1% of all, taken as a real one of the same size, the sums over the zone give a mean frequency of 380 cm⁻¹, a zero-point energy of 70.6 meV per atom, and at 298 K an entropy of 18.2 and a heat capacity of 18.5 J/(K·mol of atoms).", "The remaining notes are on the crystal's structure and ground state.", "The crystal lies 88 meV per atom above another structure of this formula, one from the Materials Project in space group C2/m."]}, "run_times": {"this_property": ["Our DFT code, r²SCAN single point, 9 runs (9 atoms, 288 k-points): 10 to 22 s each on 4 vCPUs (AMD EPYC), summing to 3.0 min.", "Our DFT code, r²SCAN single point, 45 runs: from 8 s (18 atoms, 144 k-points) to 80 s (54 atoms, 48 k-points) on 16 vCPUs (AMD EPYC), summing to 22 min.", "Our DFT code, r²SCAN DFPT permittivity and Born charges with their ground state (9 atoms, 150 k-points, further k-points of its own for the field's response): 6 s on 16 vCPUs (AMD EPYC).", "phonopy, phonon spectrum and thermal properties from given force constants (9 atoms): 3 s on 4 vCPUs (AMD EPYC).", "phonopy, phonon density of states from given force constants (9 atoms): 2 s on 4 vCPUs (AMD EPYC).", "phonopy, phonon dispersion from given force constants (9 atoms): 1 s on 4 vCPUs (AMD EPYC).", "Together these used 6.1 vCPU-hours."]}}